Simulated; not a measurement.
{"step": "MoO(PhEt)* → Mo(PhEt)* + O*", "abbreviations": {"PhEt": "ethylbenzene, C8H10"}, "face": "Mo(111)", "about": "Part of a network of reactions for the thermal atomic layer deposition of Mo on itself. The slab was cut from the crystal at rev-vdW-DF2's lattice (a = 3.149 Å), and is 9.7 Å thick, with its lowest 50% of atoms held. In rev-vdW-DF2 its surface energy is 8% above that of the lowest face that was tried, (110). In rev-vdW-DF2's tests of this slab with Cl, CO and an adatom, a finer k-mesh than the energies' moved an energy of adsorption by up to 0.03 eV (1.5%), a wider cell (where the site was the same) by 0.010 eV (0.6%), and more held layers by 0.06 eV (3.7%), where the percentages are of those energies' mean size.", "method": "Plane-wave PAW DFT in our DFT code. rev-vdW-DF2 made the structures and vibrations, from starts that learned potentials proposed, and r²SCAN+rVV10, optB88-vdW and RPBE are single points on those structures. optB88-vdW is close kin to rev-vdW-DF2, so their agreement shows little, and RPBE has no dispersion, so it binds large fragments too weakly. A star marks what is adsorbed. Each fragment is alone in its cell on a clean face, where a film that grows is crowded and rough. Energies are electronic, with no zero-point energy unless they say so. The slab is Mo108, with its lowest 54 atoms held, in a cell of 1.55 nm² by 30 Å, with a dipole correction. Its k-mesh is 2×2 shifted for structures and 2×2 shifted for energies, which are extrapolated from a Gaussian smearing of 0.2 eV. Each energy had a search for lower electronic states. rev-vdW-DF2's also tested for a magnet, and the other methods have spin only where it found one. Wavenumbers are with the slab held still, so by the reduced mass the stretch of a bond to one of its atoms is too low, by up to about half where that atom is much the lighter. Reactants and products are each at their lowest found, and apart, from runs that aren't among those timed here. Atoms count as bonded within 1.22 times the sum of their covalent radii plus 0.1 Å, and hollows of different stacking aren't told apart.", "search": "The learned potential PET-MAD began 18 scans and 40 guesses with the bonds half made, and refined the lowest, which it also tried at 24 other places. Another learned potential climbed from 32 copies of the lowest tops. DFT tried 3 of the lowest paths, and a lower one may exist. Moves between sites and conformers are taken to be faster than the step. One calculator jumped between all these structures, which is the likely cause of any warning on its trajectory's energy.", "known_errors": ["Against 15 barriers of small molecules on Ru, Rh, Ir and NiAl, derived from measurements (three are those of functionals that match molecular beams, one of them RPBE), the mean absolute error was 0.41 eV (46% of the mean size) in rev-vdW-DF2, 0.50 (55%) in r²SCAN+rVV10, 0.35 (39%) in optB88-vdW and 0.16 (18%) in RPBE. On average rev-vdW-DF2 put the 7 from the gas 0.56 eV (77%) too low, the 5 splittings on the surface 0.29 eV (31%) too low and the 3 recombinations 0.28 eV (22%) too high. In rev-vdW-DF2, 29 differences between them of over 0.2 eV (0.87 on average) were 58% off, and 86% had the right sign. So rev-vdW-DF2 missed our pass mark (0.2 eV and 25%, with differences under 50% off and 85% right in sign). RPBE met it. Trends between faces are barely tested. No measured case had a halogen, a precursor or a large ligand, or was on Mo or a silicide.", "In all 26 whole reactions that were checked against tabulated enthalpies (of metal halides, carbonyls and RuO₄), all four methods put the way from the gaseous precursor to the film too far uphill, by a mean 1.6 to 1.9 eV a molecule (47% to 57% of the mean size). Their spread doesn't show this error, and how it's shared among the steps is unknown.", "A random 162 steps were searched again on PET-MAD alone, about three times as hard and from another seed. In rev-vdW-DF2 its top was over 0.1 eV lower (about 14% of a typical barrier) in 24, and that much higher in 11. Only 10 of the lower ones were converged saddles that lead to the products, and those were at most 0.5 eV lower.", "As a test of the program alone, VASP made r²SCAN+rVV10 single points on the same structures for 1099 steps of smaller fragments without spin. Its barriers differed from our DFT code's by a mean 0.004 eV (0.6% of their mean size), and by at most 0.03."], "outcome": "The top is a saddle that was converged on DFT's forces, with a negative curvature along its mode. DFT relaxations from its two sides gave the structures before and after it. Those could stop at 0.05 eV/Å, so either may be a shelf and no true minimum.", "top_above_the_reactants_eV": {"rev-vdW-DF2": 0.81, "r²SCAN+rVV10": 0.88, "optB88-vdW": 0.76, "RPBE": 0.57, "range": "0.31 eV, 41% of their mean size (0.12 eV without RPBE)"}, "reaction_energy_eV": {"rev-vdW-DF2": -0.01, "r²SCAN+rVV10": -0.03, "optB88-vdW": -0.1, "RPBE": -0.28, "range": "0.27 eV, 257% of their mean size (0.09 eV without RPBE)", "signs": "too near zero to tell"}, "rates": {"about": "By transition-state theory, at kT/h over the highest in free energy of the top and the two sides, with no tunnelling, diffusion or count of equivalent paths. Where two fragments meet, a constant is per site, and is to be multiplied by both coverages. The adsorbate's atoms vibrate harmonically on a rigid slab, with imaginary modes and those under 50 cm⁻¹ raised to that, which understates the entropy of what is loosely bound.", "°C": [200, 300, 400], "forward": {"rev-vdW-DF2_zero_point_change_to_the_top_eV": -0.02, "rev-vdW-DF2_prefactor_over_the_top_at_300_°C_per_s": "1.7e+13", "log10_rate_constant_per_s": {"rev-vdW-DF2": [4.8, 6.3, 7.4], "r²SCAN+rVV10": [4.0, 5.7, 6.8], "optB88-vdW": [5.3, 6.7, 7.7], "RPBE": [7.3, 8.4, 9.1], "range": [3.3, 2.7, 2.3], "range_without_RPBE": [1.3, 1.0, 0.9]}}, "backward": {"rev-vdW-DF2_zero_point_change_to_the_top_eV": -0.12, "rev-vdW-DF2_prefactor_over_the_top_at_300_°C_per_s": "1.2e+12", "log10_rate_constant_per_s": {"rev-vdW-DF2": [4.6, 6.0, 6.9], "r²SCAN+rVV10": [3.6, 5.1, 6.2], "optB88-vdW": [4.2, 5.6, 6.6], "RPBE": [4.2, 5.6, 6.6], "range": [1.0, 0.9, 0.7], "range_without_RPBE": [1.0, 0.9, 0.7]}}}, "in_rev-vdW-DF2": {"apart": {"MoO(PhEt)*": "Mo to 7 Mo; C to 1 Mo (×2); C to 2 Mo (×3); H to 1 Mo; O to 1 Mo", "Mo(PhEt)*": "Mo to 7 Mo", "O*": "O to 4 Mo"}, "along_the_path": {"before": {"eV_against_the_top_on_the_structures_mesh": -0.77, "parting_Mo1–O20_Å": 1.98, "bonded": "Mo to 7 Mo; C to 1 Mo (×2); C to 2 Mo (×3); H to 1 Mo; O to 1 Mo"}, "top": {"eV_against_the_top_on_the_structures_mesh": 0.0, "parting_Mo1–O20_Å": 3.56, "bonded": "Mo to 7 Mo; C to 1 Mo (×2); C to 2 Mo (×3); H to 1 Mo; O to 1 Mo"}, "after": {"eV_against_the_top_on_the_structures_mesh": -0.65, "parting_Mo1–O20_Å": 4.16, "bonded": "Mo to 7 Mo; C to 1 Mo (×2); C to 2 Mo (×3); H to 1 Mo; O to 2 Mo"}}, "at_the_top": {"bonds_to_the_slab_Å": {"Mo1–Mo(s)": [2.52, 2.6, 2.71, 2.71, 2.99, 3.0, 3.08], "C9–Mo(s)": [2.45], "C10–Mo(s)": [2.37, 2.64], "C12–Mo(s)": [2.24, 2.44], "H13–Mo(s)": [2.09], "C14–Mo(s)": [2.39, 2.66], "C16–Mo(s)": [2.51], "O20–Mo(s)": [1.74]}, "own_bonds_Å": {"C2–C6": 1.53, "Mo1–C9": 2.49, "C6–C9": 1.52, "C9–C10": 1.46, "C10–C12": 1.46, "C12–C14": 1.46, "Mo1–C16": 2.46, "C14–C16": 1.45, "Mo1–C18": 2.18, "C9–C18": 1.44, "C16–C18": 1.45}, "bader_charge_e": -1.69, "bader_charges_e": {"Mo1": 0.26, "C2": 0.03, "C6": 0.04, "C9": -0.18, "C10": -0.21, "C12": -0.27, "C14": -0.19, "C16": -0.21, "C18": -0.2, "O20": -0.89}, "work_function_eV": {"clean": 4.27, "with_it": 3.99}, "d_band_centre_of_the_bonded_atoms_when_clean_eV": -0.16, "largest_move_of_a_slab_atom_Å": 0.35, "wavenumbers_cm-1": "103i 50 75 103 127 134 146 171 179 185 202 223 256 312 332 353 436 483 505 556 603 682 690 736 738 754 789 796 862 905 912 950 1013 1019 1037 1072 1104 1141 1209 1250 1270 1300 1318 1344 1358 1372 1381 1401 1443 1448 2565 2697 2945 2969 3013 3017 3023 3025 3044 3056", "structure_Å": "Mo1 0.00 0.00 0.90; C2 -3.18 1.75 4.18; H3 -4.16 1.37 3.86; H4 -3.32 2.77 4.57; H5 -2.81 1.11 4.99; C6 -2.18 1.75 3.01; H7 -1.22 2.20 3.31; H8 -2.59 2.44 2.22; C9 -1.93 0.38 2.43; C10 -3.05 -0.30 1.79; H11 -4.05 0.15 1.88; C12 -3.04 -1.75 1.57; H13 -3.96 -2.28 1.97; C14 -1.79 -2.46 1.82; H15 -1.87 -3.55 1.92; C16 -0.68 -1.78 2.46; H17 0.08 -2.40 2.96; C18 -0.81 -0.41 2.88; H19 -0.13 0.00 3.64; O20 2.97 1.73 1.82; Mo(s) -0.07 -0.02 -1.62; Mo(s) -2.37 -1.35 -0.53; Mo(s) -0.11 2.55 -0.69; Mo(s) 2.14 -1.35 -0.69; Mo(s) 2.19 1.28 0.33; Mo(s) -2.29 1.26 0.17; Mo(s) -0.07 -2.60 0.16; Mo(s) -4.70 -2.69 0.06"}}, "notes": ["Whatever has over nine atoms other than H is in a wider cell than the rest. Each energy is taken against its own cell's clean slab."], "run_times": ["a search for a fragment's poses with the learned potential PET-MAD (128 atoms): 1,425 s on 16 vCPUs (Intel Xeon).", "a search for a step's saddles with the learned potential PET-MAD (128 atoms): 1,213 s on 16 vCPUs (AMD EPYC).", "rev-vdW-DF2 search for a saddle and its ends in our DFT code, with the learned potential PET-MAD choosing the steps (128 atoms): 3,825 s on 16 vCPUs (Intel Xeon).", "rev-vdW-DF2 relaxation of a slab in our DFT code (108 atoms): 110 s on 16 vCPUs (AMD EPYC).", "rev-vdW-DF2 single point on a slab in our DFT code, with a search for lower electronic states, 3 runs (108 to 128 atoms): 114 to 1,223 s each on 16 vCPUs (AMD EPYC, Intel Xeon).", "r²SCAN+rVV10 single point on a slab in our DFT code, with a search for lower electronic states, 2 runs (108 to 128 atoms): 337 to 441 s each on 16 vCPUs (AMD EPYC, Intel Xeon).", "optB88-vdW single point on a slab in our DFT code, with a search for lower electronic states, 2 runs (108 to 128 atoms): 138 to 173 s each on 16 vCPUs (AMD EPYC, Intel Xeon).", "RPBE single point on a slab in our DFT code, with a search for lower electronic states, 2 runs (108 to 128 atoms): 93 to 136 s each on 16 vCPUs (AMD EPYC, Intel Xeon).", "searches for saddles and their ends with a learned potential, and not DFT (128 atoms): 41 s on one shared H100.", "rev-vdW-DF2 force constants of an adsorbate by finite differences in our DFT code, 4 runs (128 atoms): 1,600 to 2,692 s each on 16 vCPUs (AMD EPYC, Intel Xeon)."]}